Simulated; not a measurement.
{"formula": "CaZrSi2O7", "space_group": "C2", "property": "point defect", "of": {"defect": "F on O's site", "site": ["O", "4c", 0.1247, 0.7929, 0.2802]}, "method": {"name": "HSE06 supercell at one k-point, with the atoms held where r²SCAN left them after a search in PBEsol, and corrected for its size", "program": "VASP 6.6.1, with our DFT code for the band gap and the permittivities, and pydefect 0.10.1 for the correction", "known_error": "Twenty donors' levels were 0.13 eV from measured ones on average, but the eight deeper than 0.1 eV were 0.3 off and the worst 1.2."}, "notes": ["Only the nearest neighbours are listed, so longer bonds may be left out.", "The remaining notes are on the crystal's structure and ground state.", "The gap in r²SCAN is typically 20 to 30% too narrow, by our tests."], "caution": "Some of these results are doubtful; see the notes after them.", "values": {"host_band_gap_eV": 6.59, "stable_charges": null, "transition_levels": [{"charges": "+1/-1", "above_valence_band_eV": null, "below_conduction_band_eV": null}]}, "structure": {"cell": {"a": 6.855, "b": 8.675, "c": 4.69, "beta": 101.52}, "sites": [["Ca", "2a", 0, 0, 0], ["Zr", "2a", 0, 0.6084, 0], ["Si", "4c", 0.2132, 0.2858, 0.4186], ["O", "2b", 0, 0.2338, 0.5], ["O", "4c", 0.1247, 0.7929, 0.2802], ["O", "4c", 0.1909, 0.4469, 0.2366], ["O", "4c", 0.235, 0.6464, 0.7872]], "relaxed_in": "r²SCAN", "starting_structure": "a measured one from the Crystallography Open Database"}, "ground_state": {"method": "r²SCAN", "program": "our DFT code", "energy_above_hull_meV_per_atom": 9, "magnetic_order": "none"}, "notes_on_the_results": {"notes": ["Charges from +1 to −1 were calculated, in a supercell of 88 atoms whose images lie 10.5 Å apart. There, at one mean-value k-point, away from Γ, VASP relaxed 13 defect structures with PBEsol, and then, with r²SCAN, the best at each charge that the defect held. A relaxation stops, often at its first step in the second functional, once it is predicted to gain under 4 meV more in the first or 8 meV in the second, and that gain is counted. One that runs out of steps may have up to 50 meV left. The size correction (after Kumagai and Oba) uses a static permittivity of 8.8 to 15.3 by axis. Of three sites it is on the one that is lowest at a charge of +1, by 0.04 and 0.71 eV in PBEsol. Its other charges were started only there, and on another site its levels may differ. Of the four sites that O has, only three were calculated.", "VASP then ran HSE06 on three of the defect's structures and on the perfect cell, with the atoms held. Those are the states that were stable in r²SCAN or might become so, and the hybrid hasn't tested any other charge. The valence-band top is the perfect cell's highest level, moved by r²SCAN's step from its k-point to the true top, and the gap of 6.6 eV is HSE06's by our DFT code.", "The study in r²SCAN has these doubts. At a charge of −1, but for the move of the conduction-band bottom to HSE06's, electrons are bound hardly more deeply than in the perfect crystal, if at all, and may lie on the host. So that charge isn't counted. Whether a charge more negative than +1 is stable isn't known, since that turns on an energy that this method can't give. The hybrid ran only on its structures, so a level beside a charge of −1 isn't settled here either.", "As the Fermi level rises through the gap, the defect's charge seems to go from +1 to −1. (+1/−1) isn't settled, and came out 5.63 eV above the valence-band top and 0.96 eV below the conduction-band bottom. It takes more than one electron at once (negative U), and there the charge 0 lies 0.14 eV higher.", "Counting from the valence-band top, the study from r²SCAN's energies, in the same gap, has (+1/−1) at 5.58 eV. Not all of that study's levels are settled.", "At a charge of +1, it has 1 Si at 1.68 Å, 1 Zr at 2.43 Å and 1 Ca at 2.44 Å, where O had 1 Si at 1.61 Å, 1 Zr at 2.14 Å and 1 Ca at 2.29 Å. At a charge of −1, it has 1 Zr at 2.05 Å and 1 Ca at 2.19 Å, where O had 1 Si at 1.61 Å, 1 Zr at 2.14 Å and 1 Ca at 2.29 Å (of which 1 Si is now 2.93 Å away), and lies 0.3 Å off the site, and one Si atom has moved 1.1 Å away from the defect's site.", "HSE06 often makes so wide a gap too narrow, by a few tenths of an eV or, in the widest, by over 2 eV, so levels may lie further from one edge or both than is given, and one just inside the true gap may be missed."]}, "run_times": {"this_property": ["Our DFT code, r²SCAN single point (11 atoms, 75 k-points): 9 s on 4 vCPUs (AMD EPYC).", "Our DFT code, HSE06 single point with band energies (11 atoms, 36 k-points, bands at 3 k-points): 34 s on 16 vCPUs (AMD EPYC).", "Our DFT code, r²SCAN single point with band energies (11 atoms, 144 k-points, bands at 4 k-points): 11 s on 4 vCPUs (AMD EPYC).", "Our DFT code, r²SCAN DFPT Γ-point phonons, permittivity and Born charges with their ground state (11 atoms, 75 k-points, further k-points of its own for the field's response): 24 s on 16 vCPUs (AMD EPYC).", "pydefect, finite-size charge corrections, 14 runs: 2 to 3 s each on 4 vCPUs (AMD EPYC), summing to 29 s.", "Its runs, timed or not, include those on the perfect crystal, and the semilocal search for the defect's structures."]}}